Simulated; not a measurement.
{"series": "Ions by the loss of OtBu from Ti(OtBu)ₙ, in the gas", "what_changes": "the number of OtBu ligands, n", "about": "These values are gathered from the members' own records, and the series may have further members that aren't given here. A pair of members is compared in the methods that have both. The methods disagree on it if two put it in opposite orders, each by more than any stated margin, and it's otherwise too close to tell if one is within that margin. Signs are counted likewise. A percentage is null where the mean size is within the margin. Agreement between methods doesn't show that they're right.", "quantities": [{"quantity": "the threshold at 0 K of dissociative attachment, with the electron on what is lost, in eV", "methods_and_checks": ["A threshold is the least energy that an electron has to bring for the parts at rest, with no barrier or resonance calculated, and a negative one means that the step gives out energy. Single points in PySCF, in a triple-zeta basis with diffuse functions (quadruple zeta for CCSD(T)), on ωB97X-D3(BJ) structures, with a shared spin–orbit shift and, unless the value is vertical, zero-point energy. A member may never have been made. Each ion has the lowest form that any start reached. Other isomers weren't searched for, and may lie lower. Thresholds of attachment aren't checked against measurements."], "members": [{"member": "e⁻ + Ti(OtBu) → Ti + OtBu⁻", "note": "The methods disagree on the spin of Ti(OtBu): the quartet is lower in PBE0-D3(BJ) and r²SCAN-D4, by up to 0.25 eV. The relaxed Ti(OtBu) is taken as the doublet in every method. The methods disagree on the spin of Ti: the quintet is lower in r²SCAN-D4, by up to 0.37 eV. The relaxed Ti is taken as the triplet in every method. Its own record has more doubts.", "ωB97M-V": 2.21, "PBE0-D3(BJ)": 2.39, "r²SCAN-D4": 2.68, "B2GP-PLYP-D3(BJ)": 2.15, "CCSD(T)": 2.34}, {"member": "e⁻ + Ti(OtBu)2 → Ti(OtBu) + OtBu⁻", "note": "The methods disagree on the spin of Ti(OtBu): the quartet is lower in PBE0-D3(BJ) and r²SCAN-D4, by up to 0.25 eV. The relaxed Ti(OtBu) is taken as the doublet in every method. In the reference determinant of B2GP-PLYP-D3(BJ), Ti(OtBu) is a mixture of spins (⟨S²⟩ is 1.40, against 0.75 for a pure doublet), which makes B2GP-PLYP-D3(BJ) less sure.", "ωB97M-V": 3.16, "PBE0-D3(BJ)": 3.42, "r²SCAN-D4": 3.5, "B2GP-PLYP-D3(BJ)": 3.46}, {"member": "e⁻ + Ti(OtBu)3 → Ti(OtBu)2 + OtBu⁻", "ωB97M-V": 2.94, "PBE0-D3(BJ)": 2.96, "r²SCAN-D4": 3.01, "B2GP-PLYP-D3(BJ)": 3.01}, {"member": "e⁻ + Ti(OtBu)4 → Ti(OtBu)3 + OtBu⁻", "ωB97M-V": 2.34, "PBE0-D3(BJ)": 2.41, "r²SCAN-D4": 2.56, "B2GP-PLYP-D3(BJ)": 2.63}], "agreement": {"margin": 0.05, "all methods": {"on_each_member's_sign": {"agree": 4, "disagree": 0}, "on_each_pair's_order": {"agree": 5, "disagree": 1}}, "PBE0-D3(BJ) against ωB97M-V": {"on_each_member's_sign": {"agree": 4, "disagree": 0}, "on_each_pair's_order": {"agree": 5, "disagree": 0, "too_close_to_tell": 1}, "mean_difference": 0.133, "mean_absolute_difference_as_percent_of_the_mean_size": 5.0, "mean_absolute_difference_in_changes_between_members_as_percent_of_their_mean_size": 24.1}, "r²SCAN-D4 against ωB97M-V": {"on_each_member's_sign": {"agree": 4, "disagree": 0}, "on_each_pair's_order": {"agree": 5, "disagree": 1}, "mean_difference": 0.275, "mean_absolute_difference_as_percent_of_the_mean_size": 10.3, "mean_absolute_difference_in_changes_between_members_as_percent_of_their_mean_size": 38.3}, "B2GP-PLYP-D3(BJ) against ωB97M-V": {"on_each_member's_sign": {"agree": 4, "disagree": 0}, "on_each_pair's_order": {"agree": 6, "disagree": 0}, "mean_difference": 0.15, "mean_absolute_difference_as_percent_of_the_mean_size": 6.8, "mean_absolute_difference_in_changes_between_members_as_percent_of_their_mean_size": 37.7}}}, {"quantity": "the threshold at 0 K of dissociative ionisation, in eV", "methods_and_checks": ["A threshold is the least energy that an electron has to bring for the parts at rest, with no barrier or resonance calculated, and a negative one means that the step gives out energy. Single points in PySCF, in a triple-zeta basis with diffuse functions (quadruple zeta for CCSD(T)), on ωB97X-D3(BJ) structures, with a shared spin–orbit shift and, unless the value is vertical, zero-point energy. A member may never have been made. Each ion has the lowest form that any start reached. Other isomers weren't searched for, and may lie lower. The check that follows covers only the members that are marked as within it. On 16 measured thresholds of dissociative ionisation (of halomethanes, three hydrides and three carbonyls), ωB97M-V is off by a mean of 0.25 eV (2.1%), which passes the limit of 3% that was set beforehand, as do its trends."], "members": [{"member": "e⁻ + Ti(OtBu) → Ti⁺ + OtBu + 2 e⁻", "note": "The methods disagree on the spin of Ti(OtBu): the quartet is lower in PBE0-D3(BJ) and r²SCAN-D4, by up to 0.25 eV. The relaxed Ti(OtBu) is taken as the doublet in every method. ωB97M-V is 0.73 eV from CCSD(T) for this value, so the main value is unsure. Its own record has more doubts.", "ωB97M-V": 10.58, "PBE0-D3(BJ)": 10.47, "r²SCAN-D4": 10.5, "B2GP-PLYP-D3(BJ)": 10.79, "CCSD(T)": 11.31}, {"member": "e⁻ + Ti(OtBu)2 → Ti(OtBu)⁺ + OtBu + 2 e⁻", "ωB97M-V": 10.89, "PBE0-D3(BJ)": 10.8, "r²SCAN-D4": 10.77, "B2GP-PLYP-D3(BJ)": 11.05}, {"member": "e⁻ + Ti(OtBu)3 → Ti(OtBu)2⁺ + OtBu + 2 e⁻", "ωB97M-V": 10.8, "PBE0-D3(BJ)": 10.67, "r²SCAN-D4": 10.68, "B2GP-PLYP-D3(BJ)": 10.88}, {"member": "e⁻ + Ti(OtBu)4 → Ti(OtBu)3⁺ + OtBu + 2 e⁻", "ωB97M-V": 10.47, "PBE0-D3(BJ)": 10.26, "r²SCAN-D4": 10.23, "B2GP-PLYP-D3(BJ)": 10.42}], "agreement": {"margin": 0.05, "all methods": {"on_each_member's_sign": {"agree": 4, "disagree": 0}, "on_each_pair's_order": {"agree": 6, "disagree": 0}}, "PBE0-D3(BJ) against ωB97M-V": {"on_each_member's_sign": {"agree": 4, "disagree": 0}, "on_each_pair's_order": {"agree": 6, "disagree": 0}, "mean_difference": -0.135, "mean_absolute_difference_as_percent_of_the_mean_size": 1.3, "mean_absolute_difference_in_changes_between_members_as_percent_of_their_mean_size": 25.7}, "r²SCAN-D4 against ωB97M-V": {"on_each_member's_sign": {"agree": 4, "disagree": 0}, "on_each_pair's_order": {"agree": 6, "disagree": 0}, "mean_difference": -0.14, "mean_absolute_difference_as_percent_of_the_mean_size": 1.3, "mean_absolute_difference_in_changes_between_members_as_percent_of_their_mean_size": 32.4}, "B2GP-PLYP-D3(BJ) against ωB97M-V": {"on_each_member's_sign": {"agree": 4, "disagree": 0}, "on_each_pair's_order": {"agree": 6, "disagree": 0}, "mean_difference": 0.1, "mean_absolute_difference_as_percent_of_the_mean_size": 1.2, "mean_absolute_difference_in_changes_between_members_as_percent_of_their_mean_size": 58.1}}}, {"quantity": "the threshold at 0 K of dissociative attachment, with the electron on what remains, in eV", "methods_and_checks": ["A threshold is the least energy that an electron has to bring for the parts at rest, with no barrier or resonance calculated, and a negative one means that the step gives out energy. Single points in PySCF, in a triple-zeta basis with diffuse functions (quadruple zeta for CCSD(T)), on ωB97X-D3(BJ) structures, with a shared spin–orbit shift and, unless the value is vertical, zero-point energy. A member may never have been made. Each ion has the lowest form that any start reached. Other isomers weren't searched for, and may lie lower. Thresholds of attachment aren't checked against measurements."], "members": [{"member": "e⁻ + Ti(OtBu) → Ti⁻ + OtBu", "note": "The methods disagree on the spin of Ti(OtBu): the quartet is lower in PBE0-D3(BJ) and r²SCAN-D4, by up to 0.25 eV. The relaxed Ti(OtBu) is taken as the doublet in every method. ωB97M-V is 0.40 eV from CCSD(T) for this value, so the main value is unsure. Its own record has more doubts.", "ωB97M-V": 3.93, "PBE0-D3(BJ)": 3.67, "r²SCAN-D4": 3.56, "B2GP-PLYP-D3(BJ)": 4.09, "CCSD(T)": 4.33}, {"member": "e⁻ + Ti(OtBu)2 → Ti(OtBu)⁻ + OtBu", "ωB97M-V": 4.21, "PBE0-D3(BJ)": 4.27, "r²SCAN-D4": 4.36, "B2GP-PLYP-D3(BJ)": 4.55}, {"member": "e⁻ + Ti(OtBu)3 → Ti(OtBu)2⁻ + OtBu", "note": "In the reference determinant of B2GP-PLYP-D3(BJ), Ti(OtBu)2⁻ is a mixture of spins (⟨S²⟩ is 1.03, against 0.75 for a pure doublet), which makes B2GP-PLYP-D3(BJ) less sure.", "ωB97M-V": 4.03, "PBE0-D3(BJ)": 4.18, "r²SCAN-D4": 4.31, "B2GP-PLYP-D3(BJ)": 4.36}, {"member": "e⁻ + Ti(OtBu)4 → Ti(OtBu)3⁻ + OtBu", "ωB97M-V": 3.91, "PBE0-D3(BJ)": 4.08, "r²SCAN-D4": 4.21, "B2GP-PLYP-D3(BJ)": 4.4}], "agreement": {"margin": 0.05, "all methods": {"on_each_member's_sign": {"agree": 4, "disagree": 0}, "on_each_pair's_order": {"agree": 3, "disagree": 0, "too_close_to_tell": 3}}, "PBE0-D3(BJ) against ωB97M-V": {"on_each_member's_sign": {"agree": 4, "disagree": 0}, "on_each_pair's_order": {"agree": 5, "disagree": 0, "too_close_to_tell": 1}, "mean_difference": 0.03, "mean_absolute_difference_as_percent_of_the_mean_size": 4.0, "mean_absolute_difference_in_changes_between_members_as_percent_of_their_mean_size": 138.0}, "r²SCAN-D4 against ωB97M-V": {"on_each_member's_sign": {"agree": 4, "disagree": 0}, "on_each_pair's_order": {"agree": 4, "disagree": 0, "too_close_to_tell": 2}, "mean_difference": 0.09, "mean_absolute_difference_as_percent_of_the_mean_size": 6.8, "mean_absolute_difference_in_changes_between_members_as_percent_of_their_mean_size": 214.0}, "B2GP-PLYP-D3(BJ) against ωB97M-V": {"on_each_member's_sign": {"agree": 4, "disagree": 0}, "on_each_pair's_order": {"agree": 4, "disagree": 0, "too_close_to_tell": 2}, "mean_difference": 0.33, "mean_absolute_difference_as_percent_of_the_mean_size": 8.2, "mean_absolute_difference_in_changes_between_members_as_percent_of_their_mean_size": 100.0}}}]}